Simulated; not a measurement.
{"material": "Hg₀.₀₆₂₅Zn₀.₉₃₇₅S₀.₄₃₇₅Se₀.₅₆₂₅/Al₀.₃₇₅Ga₀.₆₂₅As on Ge(110)", "family": "junctions between semiconductors of different families", "design": {"substrate": "Ge", "face": "110", "first": "Hg0.0625Zn0.9375S0.4375Se0.5625", "second": "Al0.375Ga0.625As"}, "junction": "Hg₀.₀₆₂₅Zn₀.₉₃₇₅S₀.₄₃₇₅Se₀.₅₆₂₅/Al₀.₃₇₅Ga₀.₆₂₅As on Ge(110)", "substrate": "Ge", "face": "110", "method": "VASP. Each layer is strained to the substrate's lattice and relaxed in r²SCAN+rVV10. Its band edges are HSE06's, plus the shift that spin–orbit coupling gives the valence edge in r²SCAN. A superlattice of the two, relaxed in r²SCAN, lines them up. An alloy's conduction edge is the centre of its lowest unfolded valley. Its valence edge comes from the centre of its cell's three top levels, split again by the standard three-band formula, with its parents' calculated splitting under this strain and the cell's own strength of spin–orbit coupling.", "check_against_measurements": {"summary": "Against 14 measured junctions between families, the barrier for holes missed by 0.38 eV on average and by up to 0.75. Ten have germanium or its tin alloy as one side, six of them from one laboratory, and all ten steps came out too large in size. Only two join a III–V to a II–VI, and both came out about 0.2 eV too small. The other two, with silicon and copper chloride, came out 0.6 eV too small, and silicon-rich layers were left out of these rules after that was seen. Ten were measured on (001), where the offset depends on the interface's make-up, and all were calculated on (110). Barriers for electrons missed by 0.34 on average, their changes were no better than predicting none, and the gaps weren't scored.", "properties": {"barrier for holes": {"bar": "missed, with values 0.38 eV off on average against a bar of 0.34, though its error in a change is 0.17 where predicting no change has 0.49", "least_change_taken_as_resolved": "0.65 eV"}}, "failed": {"barrier for electrons": "an error in a change of 0.34 eV, against a bar of 0.17 and 0.33 for predicting no change"}}, "limits": "The atoms are at rest and the interfaces abrupt. Each layer is taken as coherent and uniform, whether or not it could be grown so. This method's gaps are mostly too small, by up to about 0.3 eV in cubic III–V compounds, 0.5 in cubic II–VI ones and 0.9 in ZnO, so it can close a narrow gap that is really open. Real interfaces between families mix and dope each other, which is left out. Against the centre of the top levels in cells of 256 atoms, in r²SCAN without spin–orbit coupling, an alloy's valence edge was mostly within 0.04 eV, but up to 0.12 too low in alloys of very unlike anions, whose highest, partly localised level lay up to 0.18 above it. The small cell also mixes the valleys, so the conduction edge can lie 0.3 eV above the cell's lowest level, and is then uncertain by about 0.1.", "definition": "A barrier is the step in energy that a carrier meets in passing from the first layer into the second, as the mean of the superlattice's two interfaces. For electrons it is the second layer's conduction edge less the first's, and for holes the first layer's valence edge less the second's.", "barriers_eV": {"HSE06": {"electrons": 0.498, "holes": -0.895}, "HSE06 with spin–orbit coupling": {"electrons": 0.498, "holes": -0.945}}, "alignment_as_calculated": "of type II, with electrons in the first layer and holes in the second, whose edges lie 1.31 eV apart, though its smaller barrier is near enough to zero for the method's error to change the type", "first_layer": {"material": "Hg0.0625Zn0.9375S0.4375Se0.5625", "cell": "one special quasirandom structure of 32 atoms", "unstrained_a_by_Vegards_law_A": 5.559, "mean_strain_in_plane_percent": 1.64, "strain_along_growth_axis_percent": -1.32, "mean_tensile_stress_in_plane_GPa": 2.1, "mean_bond_lengths_A": {"Hg–S": 2.549, "Hg–Se": 2.626, "Zn–S": 2.359, "Zn–Se": 2.457}, "band_gap_eV": {"HSE06": 2.311, "HSE06 with spin–orbit coupling": 2.26}, "HSE06_valleys_above_conduction_edge_eV": {"Γ": [0.0], "L": [1.23, 1.22, 1.45, 1.45], "X": [1.55, 1.55, 1.51], "Δ": [1.67, 1.67, 1.62]}, "splitting_of_top_two_valence_bands_from_its_parents_under_this_strain_eV": 0.121, "small_cells_own_highest_level_above_the_valence_edge_eV": 0.043, "structure_before_relaxing": {"cell_A": [[7.99, 0.0, 0.0], [0.0, 11.3, 0.0], [0.0, 0.0, 7.785]], "symbols": ["Zn", "S", "Hg", "Se", "Zn", "Se", "Zn", "S", "Zn", "S", "Zn", "Se", "Zn", "S", "Zn", "Se", "Zn", "Se", "Zn", "S", "Zn", "Se", "Zn", "S", "Zn", "Se", "Zn", "Se", "Zn", "Se", "Zn", "S"], "positions_A": [[0.0, 0.0, 0.973], [0.0, 1.412, 2.92], [1.998, 2.825, 2.92], [1.998, 4.238, 0.973], [0.0, 0.0, 4.866], [0.0, 1.412, 6.812], [1.998, 2.825, 6.812], [1.998, 4.238, 4.866], [0.0, 5.65, 0.973], [0.0, 7.062, 2.92], [1.998, 8.475, 2.92], [1.998, 9.888, 0.973], [0.0, 5.65, 4.866], [0.0, 7.062, 6.812], [1.998, 8.475, 6.812], [1.998, 9.888, 4.866], [3.995, 0.0, 0.973], [3.995, 1.412, 2.92], [5.993, 2.825, 2.92], [5.993, 4.238, 0.973], [3.995, 0.0, 4.866], [3.995, 1.412, 6.812], [5.993, 2.825, 6.812], [5.993, 4.238, 4.866], [3.995, 5.65, 0.973], [3.995, 7.062, 2.92], [5.993, 8.475, 2.92], [5.993, 9.888, 0.973], [3.995, 5.65, 4.866], [3.995, 7.062, 6.812], [5.993, 8.475, 6.812], [5.993, 9.888, 4.866]]}, "structure_after_relaxing": {"cell_A": [[7.99, 0.0, 0.0], [0.0, 11.3, 0.0], [0.0, 0.0, 7.758]], "symbols": ["Zn", "S", "Hg", "Se", "Zn", "Se", "Zn", "S", "Zn", "S", "Zn", "Se", "Zn", "S", "Zn", "Se", "Zn", "Se", "Zn", "S", "Zn", "Se", "Zn", "S", "Zn", "Se", "Zn", "Se", "Zn", "Se", "Zn", "S"], "positions_A": [[-0.026, 0.034, 1.002], [-0.158, 1.347, 2.928], [1.947, 2.767, 2.955], [1.973, 4.383, 0.877], [-0.087, -0.031, 4.818], [-0.017, 1.463, 6.768], [1.983, 2.881, 6.714], [1.97, 4.385, 4.939], [-0.088, 5.733, 0.957], [-0.029, 7.039, 2.932], [1.922, 8.373, 2.917], [1.964, 9.881, 0.979], [-0.021, 5.663, 4.866], [-0.031, 7.064, 6.768], [1.92, 8.397, 6.783], [1.968, 9.889, 4.842], [4.013, -0.051, 0.938], [4.15, 1.35, 2.925], [6.066, 2.899, 2.919], [6.03, 4.274, 0.984], [4.08, -0.109, 4.878], [4.01, 1.469, 6.767], [6.008, 2.936, 6.788], [6.024, 4.277, 4.842], [4.092, 5.619, 0.966], [4.013, 7.052, 2.934], [6.055, 8.438, 2.978], [6.021, 9.845, 0.961], [4.017, 5.553, 4.864], [4.024, 7.08, 6.771], [6.068, 8.447, 6.716], [6.023, 9.853, 4.853]]}}, "second_layer": {"material": "Al0.375Ga0.625As", "cell": "one special quasirandom structure of 32 atoms", "unstrained_a_by_Vegards_law_A": 5.656, "mean_strain_in_plane_percent": -0.11, "strain_along_growth_axis_percent": 0.1, "mean_tensile_stress_in_plane_GPa": -0.2, "mean_bond_lengths_A": {"Al–As": 2.448, "Ga–As": 2.448}, "band_gap_eV": {"HSE06": 1.915, "HSE06 with spin–orbit coupling": 1.813}, "HSE06_valleys_above_conduction_edge_eV": {"Γ": [0.0], "X": [0.14, 0.14, 0.12], "Δ": [0.18, 0.18, 0.16], "L": [0.21, 0.21, 0.2, 0.2]}, "splitting_of_top_two_valence_bands_from_its_parents_under_this_strain_eV": 0.009, "small_cells_own_highest_level_above_the_valence_edge_eV": -0.001, "structure_before_relaxing": {"cell_A": [[7.99, 0.0, 0.0], [0.0, 11.3, 0.0], [0.0, 0.0, 8.004]], "symbols": ["Al", "As", "Al", "As", "Ga", "As", "Al", "As", "Al", "As", "Ga", "As", "Al", "As", "Ga", "As", "Ga", "As", "Ga", "As", "Ga", "As", "Ga", "As", "Al", "As", "Ga", "As", "Ga", "As", "Ga", "As"], "positions_A": [[0.0, 0.0, 1.0], [0.0, 1.412, 3.001], [1.998, 2.825, 3.001], [1.998, 4.238, 1.0], [0.0, 0.0, 5.002], [0.0, 1.412, 7.003], [1.998, 2.825, 7.003], [1.998, 4.238, 5.002], [0.0, 5.65, 1.0], [0.0, 7.062, 3.001], [1.998, 8.475, 3.001], [1.998, 9.888, 1.0], [0.0, 5.65, 5.002], [0.0, 7.062, 7.003], [1.998, 8.475, 7.003], [1.998, 9.888, 5.002], [3.995, 0.0, 1.0], [3.995, 1.412, 3.001], [5.993, 2.825, 3.001], [5.993, 4.238, 1.0], [3.995, 0.0, 5.002], [3.995, 1.412, 7.003], [5.993, 2.825, 7.003], [5.993, 4.238, 5.002], [3.995, 5.65, 1.0], [3.995, 7.062, 3.001], [5.993, 8.475, 3.001], [5.993, 9.888, 1.0], [3.995, 5.65, 5.002], [3.995, 7.062, 7.003], [5.993, 8.475, 7.003], [5.993, 9.888, 5.002]]}, "structure_after_relaxing": {"cell_A": [[7.99, 0.0, 0.0], [0.0, 11.3, 0.0], [0.0, 0.0, 8.007]], "symbols": ["Al", "As", "Al", "As", "Ga", "As", "Al", "As", "Al", "As", "Ga", "As", "Al", "As", "Ga", "As", "Ga", "As", "Ga", "As", "Ga", "As", "Ga", "As", "Al", "As", "Ga", "As", "Ga", "As", "Ga", "As"], "positions_A": [[-0.004, -0.001, 1.001], [0.002, 1.411, 3.002], [1.998, 2.828, 3.004], [1.997, 4.237, 1.001], [-0.003, -0.001, 5.004], [0.002, 1.411, 7.006], [1.998, 2.828, 7.004], [1.997, 4.238, 5.004], [0.001, 5.653, 1.001], [-0.001, 7.062, 3.002], [1.999, 8.477, 3.004], [1.997, 9.889, 1.001], [0.002, 5.656, 5.004], [-0.001, 7.062, 7.006], [1.999, 8.477, 7.005], [1.998, 9.889, 5.004], [3.998, -0.004, 1.001], [3.993, 1.409, 3.002], [5.991, 2.821, 3.004], [5.993, 4.238, 1.001], [3.999, -0.002, 5.004], [3.993, 1.409, 7.006], [5.991, 2.821, 7.004], [5.994, 4.239, 5.004], [3.994, 5.649, 1.001], [3.997, 7.061, 3.002], [5.991, 8.478, 3.004], [5.993, 9.885, 1.001], [3.996, 5.653, 5.004], [3.997, 7.061, 7.007], [5.991, 8.478, 7.005], [5.993, 9.886, 5.004]]}}, "superlattice_before_relaxing": {"cell_A": [[7.99, 0.0, 0.0], [0.0, 11.3, 0.0], [0.0, 0.0, 31.53]], "symbols": ["Zn", "S", "Hg", "Se", "Zn", "Se", "Zn", "S", "Zn", "S", "Zn", "Se", "Zn", "S", "Zn", "Se", "Zn", "Se", "Zn", "S", "Zn", "Se", "Zn", "S", "Zn", "Se", "Zn", "Se", "Zn", "Se", "Zn", "S", "Zn", "S", "Hg", "Se", "Zn", "Se", "Zn", "S", "Zn", "S", "Zn", "Se", "Zn", "S", "Zn", "Se", "Zn", "Se", "Zn", "S", "Zn", "Se", "Zn", "S", "Zn", "Se", "Zn", "Se", "Zn", "Se", "Zn", "S", "Al", "As", "Al", "As", "Ga", "As", "Al", "As", "Al", "As", "Ga", "As", "Al", "As", "Ga", "As", "Ga", "As", "Ga", "As", "Ga", "As", "Ga", "As", "Al", "As", "Ga", "As", "Ga", "As", "Ga", "As", "Al", "As", "Al", "As", "Ga", "As", "Al", "As", "Al", "As", "Ga", "As", "Al", "As", "Ga", "As", "Ga", "As", "Ga", "As", "Ga", "As", "Ga", "As", "Al", "As", "Ga", "As", "Ga", "As", "Ga", "As"], "positions_A": [[7.964, 0.034, 1.002], [7.833, 1.347, 2.928], [1.947, 2.767, 2.955], [1.973, 4.383, 0.877], [7.903, 11.269, 4.818], [7.973, 1.463, 6.768], [1.983, 2.881, 6.714], [1.97, 4.385, 4.939], [7.903, 5.733, 0.957], [7.961, 7.039, 2.932], [1.922, 8.373, 2.917], [1.964, 9.881, 0.979], [7.969, 5.663, 4.866], [7.959, 7.064, 6.768], [1.92, 8.397, 6.783], [1.968, 9.889, 4.842], [4.013, 11.249, 0.938], [4.15, 1.35, 2.925], [6.066, 2.899, 2.919], [6.03, 4.274, 0.984], [4.08, 11.191, 4.878], [4.01, 1.469, 6.767], [6.008, 2.936, 6.788], [6.024, 4.277, 4.842], [4.092, 5.619, 0.966], [4.013, 7.052, 2.934], [6.055, 8.438, 2.978], [6.021, 9.845, 0.961], [4.017, 5.553, 4.864], [4.024, 7.08, 6.771], [6.068, 8.447, 6.716], [6.023, 9.853, 4.853], [7.964, 0.034, 8.76], [7.833, 1.347, 10.686], [1.947, 2.767, 10.713], [1.973, 4.383, 8.635], [7.903, 11.269, 12.576], [7.973, 1.463, 14.526], [1.983, 2.881, 14.472], [1.97, 4.385, 12.697], [7.903, 5.733, 8.715], [7.961, 7.039, 10.69], [1.922, 8.373, 10.676], [1.964, 9.881, 8.737], [7.969, 5.663, 12.624], [7.959, 7.064, 14.526], [1.92, 8.397, 14.541], [1.968, 9.889, 12.6], [4.013, 11.249, 8.696], [4.15, 1.35, 10.683], [6.066, 2.899, 10.677], [6.03, 4.274, 8.742], [4.08, 11.191, 12.636], [4.01, 1.469, 14.525], [6.008, 2.936, 14.546], [6.024, 4.277, 12.6], [4.092, 5.619, 8.724], [4.013, 7.052, 10.692], [6.055, 8.438, 10.736], [6.021, 9.845, 8.719], [4.017, 5.553, 12.622], [4.024, 7.08, 14.53], [6.068, 8.447, 14.474], [6.023, 9.853, 12.611], [7.987, 11.299, 16.517], [0.002, 1.411, 18.519], [1.998, 2.828, 18.52], [1.997, 4.237, 16.517], [7.988, 11.299, 20.521], [0.002, 1.411, 22.523], [1.998, 2.828, 22.521], [1.997, 4.238, 20.521], [0.001, 5.653, 16.517], [7.989, 7.062, 18.518], [1.999, 8.477, 18.52], [1.997, 9.889, 16.517], [0.002, 5.656, 20.521], [7.989, 7.062, 22.523], [1.999, 8.477, 22.521], [1.998, 9.889, 20.521], [3.998, 11.296, 16.517], [3.993, 1.409, 18.519], [5.991, 2.821, 18.52], [5.993, 4.238, 16.517], [3.999, 11.298, 20.521], [3.993, 1.409, 22.522], [5.991, 2.821, 22.521], [5.994, 4.239, 20.521], [3.994, 5.649, 16.517], [3.997, 7.061, 18.518], [5.991, 8.478, 18.52], [5.993, 9.885, 16.517], [3.996, 5.653, 20.521], [3.997, 7.061, 22.523], [5.991, 8.478, 22.521], [5.993, 9.886, 20.521], [7.987, 11.299, 24.524], [0.002, 1.411, 26.525], [1.998, 2.828, 26.527], [1.997, 4.237, 24.524], [7.988, 11.299, 28.527], [0.002, 1.411, 30.529], [1.998, 2.828, 30.528], [1.997, 4.238, 28.527], [0.001, 5.653, 24.524], [7.989, 7.062, 26.525], [1.999, 8.477, 26.527], [1.997, 9.889, 24.524], [0.002, 5.656, 28.527], [7.989, 7.062, 30.529], [1.999, 8.477, 30.528], [1.998, 9.889, 28.527], [3.998, 11.296, 24.524], [3.993, 1.409, 26.526], [5.991, 2.821, 26.527], [5.993, 4.238, 24.524], [3.999, 11.298, 28.527], [3.993, 1.409, 30.529], [5.991, 2.821, 30.527], [5.994, 4.239, 28.527], [3.994, 5.649, 24.524], [3.997, 7.061, 26.525], [5.991, 8.478, 26.527], [5.993, 9.885, 24.524], [3.996, 5.653, 28.527], [3.997, 7.061, 30.53], [5.991, 8.478, 30.528], [5.993, 9.886, 28.527]]}, "superlattice_after_relaxing": {"cell_A": [[7.99, 0.0, 0.0], [0.0, 11.3, 0.0], [0.0, 0.0, 31.53]], "symbols": ["Zn", "S", "Hg", "Se", "Zn", "Se", "Zn", "S", "Zn", "S", "Zn", "Se", "Zn", "S", "Zn", "Se", "Zn", "Se", "Zn", "S", "Zn", "Se", "Zn", "S", "Zn", "Se", "Zn", "Se", "Zn", "Se", "Zn", "S", "Zn", "S", "Hg", "Se", "Zn", "Se", "Zn", "S", "Zn", "S", "Zn", "Se", "Zn", "S", "Zn", "Se", "Zn", "Se", "Zn", "S", "Zn", "Se", "Zn", "S", "Zn", "Se", "Zn", "Se", "Zn", "Se", "Zn", "S", "Al", "As", "Al", "As", "Ga", "As", "Al", "As", "Al", "As", "Ga", "As", "Al", "As", "Ga", "As", "Ga", "As", "Ga", "As", "Ga", "As", "Ga", "As", "Al", "As", "Ga", "As", "Ga", "As", "Ga", "As", "Al", "As", "Al", "As", "Ga", "As", "Al", "As", "Al", "As", "Ga", "As", "Al", "As", "Ga", "As", "Ga", "As", "Ga", "As", "Ga", "As", "Ga", "As", "Al", "As", "Ga", "As", "Ga", "As", "Ga", "As"], "positions_A": [[7.961, 0.014, 0.943], [7.83, 1.252, 2.938], [1.957, 2.645, 2.957], [1.991, 4.315, 0.88], [7.903, 11.174, 4.822], [7.974, 1.366, 6.776], [1.983, 2.791, 6.718], [1.97, 4.286, 4.932], [7.885, 5.684, 0.958], [7.964, 6.946, 2.961], [1.928, 8.274, 2.899], [1.978, 9.836, 0.988], [7.972, 5.575, 4.884], [7.96, 6.966, 6.79], [1.918, 8.301, 6.784], [1.967, 9.786, 4.834], [4.02, 11.244, 0.882], [4.16, 1.247, 2.948], [6.063, 2.802, 2.931], [6.025, 4.179, 0.99], [4.08, 11.087, 4.896], [4.009, 1.372, 6.78], [6.007, 2.841, 6.784], [6.025, 4.189, 4.844], [4.126, 5.609, 0.876], [4.015, 6.949, 2.923], [6.052, 8.337, 2.977], [6.011, 9.793, 0.978], [4.015, 5.466, 4.86], [4.022, 6.982, 6.778], [6.068, 8.351, 6.729], [6.025, 9.751, 4.858], [7.963, -0.059, 8.773], [7.835, 1.26, 10.697], [1.956, 2.68, 10.744], [1.971, 4.282, 8.649], [7.902, 11.163, 12.569], [7.984, 1.396, 14.51], [2.003, 2.882, 14.598], [1.969, 4.298, 12.734], [7.903, 5.636, 8.736], [7.963, 6.951, 10.704], [1.923, 8.286, 10.673], [1.964, 9.789, 8.736], [7.971, 5.578, 12.631], [7.973, 7.009, 14.552], [1.923, 8.426, 14.636], [1.964, 9.79, 12.594], [4.01, 11.164, 8.714], [4.155, 1.255, 10.708], [6.067, 2.814, 10.662], [6.026, 4.183, 8.734], [4.08, 11.074, 12.65], [3.999, 1.384, 14.515], [5.985, 2.883, 14.544], [6.025, 4.195, 12.572], [4.086, 5.528, 8.735], [4.01, 6.959, 10.709], [6.052, 8.346, 10.744], [6.017, 9.753, 8.73], [4.015, 5.464, 12.639], [4.01, 7.034, 14.551], [6.064, 8.467, 14.606], [6.026, 9.742, 12.626], [7.988, 11.357, 16.555], [0.003, 1.511, 18.513], [1.991, 2.936, 18.519], [1.986, 4.323, 16.526], [7.986, 11.393, 20.514], [0.001, 1.504, 22.516], [1.996, 2.921, 22.517], [1.997, 4.329, 20.525], [-0.008, 5.726, 16.493], [7.987, 7.151, 18.488], [1.992, 8.575, 18.538], [1.976, 9.935, 16.516], [-0.0, 5.743, 20.493], [7.987, 7.149, 22.5], [1.998, 8.565, 22.523], [1.997, 9.983, 20.532], [3.994, 11.302, 16.582], [3.988, 1.511, 18.505], [5.994, 2.924, 18.504], [5.997, 4.311, 16.491], [3.998, 11.396, 20.511], [3.991, 1.504, 22.514], [5.99, 2.915, 22.521], [5.992, 4.326, 20.517], [3.997, 5.687, 16.57], [3.994, 7.161, 18.518], [5.995, 8.574, 18.527], [6.01, 9.941, 16.508], [3.997, 5.744, 20.511], [3.996, 7.15, 22.513], [5.99, 8.567, 22.514], [5.991, 9.981, 20.523], [7.985, 11.39, 24.513], [0.005, 1.495, 26.514], [1.996, 2.916, 26.502], [1.994, 4.333, 24.512], [7.992, 11.405, 28.533], [0.01, 1.475, 30.556], [1.996, 2.879, 30.465], [1.998, 4.32, 28.497], [-0.002, 5.747, 24.506], [7.988, 7.15, 26.513], [1.998, 8.569, 26.525], [1.994, 9.978, 24.523], [0.004, 5.735, 28.51], [7.976, 7.094, 30.528], [1.995, 8.469, 30.452], [2.001, 9.982, 28.532], [3.998, 11.383, 24.508], [3.989, 1.498, 26.504], [5.991, 2.904, 26.534], [5.994, 4.328, 24.53], [3.996, 11.416, 28.522], [3.988, 1.476, 30.551], [5.998, 2.856, 30.506], [5.993, 4.324, 28.541], [3.995, 5.737, 24.508], [3.996, 7.152, 26.501], [5.991, 8.569, 26.515], [5.994, 9.975, 24.514], [3.995, 5.741, 28.495], [4.014, 7.097, 30.511], [5.999, 8.488, 30.406], [5.991, 10.0, 28.505]]}, "run_times": ["r²SCAN+rVV10 relaxation of a strained layer in VASP, 2 runs (32 atoms): 756 to 3,002 s each on 16 vCPUs (AMD EPYC).", "r²SCAN and HSE06 levels of a strained layer in VASP, 2 runs (32 atoms): 938 to 1,548 s each on 16 vCPUs (AMD EPYC).", "r²SCAN levels of a strained layer, without and with spin–orbit coupling, in VASP, 2 runs (32 atoms): 504 to 1,199 s each on 16 vCPUs (AMD EPYC, Intel Xeon).", "r²SCAN relaxation of the superlattice in VASP (128 atoms): 3,720 s on 60 vCPUs (AMD EPYC)."]}